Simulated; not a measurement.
{"formula": "RbTl2CrCl6", "space_group": "P2_1/c", "property": "magnetic ground state among collinear orders", "method": {"name": "r²SCAN+U+rVV10 (U = 1 eV on Cr)", "program": "dft", "known_error": "On oxides and halides with a U in our tests, it told rightly whether a magnet has a net moment or is an antiferromagnet in 158 of 184, missed measured ordered moments by 0.3 μB on average, and gave an order to 10 of 11 that really have none. Its competing phases and elements may have used any of our builds. Put on one zero, their energies agreed within 0.13 meV per atom in nine of ten, but about one magnetic run in fifty ended in another state."}, "notes": ["The moments are spins alone, and a site's is that within a sphere whose radius is about 0.4 of its atom's shortest bond.", "The values with spin–orbit coupling rest on a further run, with no atom moved and the spins started along c. All the others leave it out.", "In our tests on five chlorides and bromides, the gap in r²SCAN with a U was up to 1.5 eV too narrow."], "caution": "Some of these results are doubtful; see the notes after them.", "values": {"magnetic_order": "ferromagnetic", "kind_of_order_is_decided_in_this_method": false, "net_moment_μB_per_formula_unit": 3.0, "magnetisation_T": 0.12, "site_moments_μB": {"Cr": 2.74}, "with_spin_orbit": {"sizes_of_spin_moments_μB": {"Cr": 2.74}, "net_spin_moment_μB_per_formula_unit": 3.0}, "without_it_on_the_same_k_points": {"sizes_of_spin_moments_μB": {"Cr": 2.74}, "net_spin_moment_μB_per_formula_unit": 3.0}, "list_of_orders": [{"order": "parallel spins", "energy_meV_per_magnetic_atom": 0}, {"order": "spins opposed in all of the Cr–Cr pairs at 6.81 Å and none at 7.22 Å", "energy_meV_per_magnetic_atom": 0.3}, {"order": "spins opposed in none of the Cr–Cr pairs at 6.81 Å and half at 7.22 Å", "energy_meV_per_magnetic_atom": 0.4}, {"order": "spins opposed in none of the Cr–Cr pairs at 6.81 Å and all at 7.22 Å", "energy_meV_per_magnetic_atom": 0.5}]}, "structure": {"cell": {"a": 6.808, "b": 8.094, "c": 11.956, "beta": 120.47}, "sites": [["Rb", "2a", 0, 0, 0], ["Tl", "4e", 0.2042, 0.0745, 0.745], ["Cr", "2d", 0.5, 0, 0.5], ["Cl", "4e", 0.1771, 0.1466, 0.4713], ["Cl", "4e", 0.2862, 0.7479, 0.9274], ["Cl", "4e", 0.4026, 0.0644, 0.2854]], "relaxed_in": "r²SCAN+U+rVV10 (U = 1 eV on Cr)", "starting_structure": "a calculated one from the Alexandria database"}, "ground_state": {"method": "r²SCAN+U+rVV10", "program": "dft", "energy_above_hull_meV_per_atom": 37}, "notes_on_the_results": {"notes": ["By their coarse meshes of k-points, the list's energies can be several meV off.", "The lowest orders that were compared lie within 1 meV per magnetic atom of each other, so in this method the crystal would order only below about 10 K, if at all, unless other pairs of spins couple more strongly.", "The magnetic order is undecided, since the lowest states are too close to rank with confidence. One of them has opposed spins and no net moment, and the values are for another.", "This is the lowest state found from seven collinear starts. The list's distances and energies, per Cr, are from rougher runs with fewer k-points, on the structure relaxed from parallel spins. With the full k-points, and relaxed only where that promised a gain, the best other state lies 0.3 meV per Cr higher. The gap depends on the order: in r²SCAN+U+rVV10 and on the same k-points, another state, with opposed spins and no net moment, has a gap that is 0.11 eV wider. The list leaves out further states, from +0.7 up."]}}